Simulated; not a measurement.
{"formula": "LiFeMo2O8", "space_group": "P-1", "property": "magnetic ordering temperature, exchange couplings and magnons", "method": {"name": "r²SCAN+U (U = 2.5 eV on Fe and 2.7 eV on Mo) fit to collinear orders' energies, with a classical Monte Carlo", "program": "The DFT code and UppASD 6.0.2", "known_error": "On oxides and fluorides with a U it was mostly too low, and came within a quarter of the measured ordering temperature for 7 of 9 in our first test but only 1 of 11 in a second, where it gave 0.1 to 2 times the measured one, and it was far too high for a ferromagnetic iodide."}, "notes": ["The couplings are from the energies of collinear orders, with the relaxed crystal held. 20 runs were made, in cells of up to 48 atoms. The k-meshes have 18 to 36 points.", "The magnons are from linear spin-wave theory without anisotropy.", "The Curie–Weiss temperature is much rougher than an ordering temperature, and can have the wrong sign where couplings compete.", "A coupling's neighbours are the number of such pairs that an atom of its first site has, on average.", "With the same couplings, quantum spins S would have mean-field and Curie–Weiss temperatures (S + 1)/S times as large as these classical ones.", "With a U the couplings and magnons may still be too strong. Classical spins order too low, which can hide that in the temperature.", "The remaining notes are on the crystal's structure and ground state.", "In our tests on oxides, the gap in r²SCAN with a U missed measured ones by 0.5 eV on average, and was about as often too wide as too narrow.", "r²SCAN+U can choose the wrong magnetic order, or give one to a crystal that really has none."], "structure": {"cell": {"a": 6.767, "b": 7.135, "c": 7.37, "alpha": 91.01, "beta": 110.18, "gamma": 105.06}, "sites": [["Li", "2i", 0.2259, 0.0505, 0.2522], ["Fe", "2i", 0.4021, 0.6015, 0.8172], ["Mo", "2i", 0.1774, 0.5349, 0.2828], ["Mo", "2i", 0.3329, 0.0772, 0.7852], ["O", "2i", 0.0938, 0.9854, 0.8278], ["O", "2i", 0.1113, 0.5492, 0.8479], ["O", "2i", 0.235, 0.542, 0.5361], ["O", "2i", 0.2562, 0.0778, 0.5383], ["O", "2i", 0.2814, 0.7729, 0.2401], ["O", "2i", 0.3121, 0.3689, 0.2288], ["O", "2i", 0.4247, 0.3397, 0.8886], ["O", "2i", 0.4827, 0.8885, 0.8448]], "relaxed_in": "r²SCAN+U (U = 2.5 eV on Fe and 2.7 eV on Mo)", "starting_structure": "a measured one from the Crystallography Open Database"}, "values": {"neel_temperature_K": 14, "mean_field_temperature_K": 30, "curie_weiss_temperature_K": -36, "model_keeps_the_order": true, "magnon_bandwidth_meV": 3.2, "fastest_magnon_speed_km_per_s": 1.7, "slowest_magnon_speed_km_per_s": 0.51, "mean_spins_with_what_they_induce_μB": {"Fe": 5.0}, "chief_couplings": [{"pair": "Fe–Fe", "distance_Å": 3.13, "neighbours": 1, "spins": "opposed", "J_meV": -4.5}, {"pair": "Fe–Fe", "distance_Å": 5.54, "neighbours": 1, "spins": "opposed", "J_meV": -0.85}, {"pair": "Fe–Fe", "distance_Å": 5.63, "neighbours": 1, "spins": "opposed", "J_meV": -0.99}, {"pair": "Fe–Fe", "distance_Å": 5.87, "neighbours": 1, "spins": "parallel", "J_meV": -0.29}, {"pair": "Fe–Fe", "distance_Å": 6.72, "neighbours": 1, "spins": "opposed", "J_meV": -0.21}, {"pair": "Fe–Fe", "distance_Å": 6.77, "neighbours": 2, "spins": "parallel", "J_meV": -0.23}, {"pair": "Fe–Fe", "distance_Å": 7.13, "neighbours": 2, "spins": "opposed", "J_meV": -0.97}]}, "ground_state": {"method": "r²SCAN+U", "program": "dft", "energy_above_hull_meV_per_atom": 0, "magnetic_order": "antiferromagnetic"}, "notes_on_the_results": {"notes": ["They are fitted to E = −Σ J e·e over pairs of unit vectors, so a positive J favours parallel spins. There are 7 couplings, out to 7.1 Å, which take in those of longer bonds. The fit misses the energies by 0.06 meV per spin, where those energies span 8.5 meV per spin.", "All of one atom's couplings add up to: Fe +7.72 meV. In such a sum each counts as positive where it favours this order. In the model, parallel spins lie 8.5 meV per spin above this order, with the structure held.", "In the model this order is stable against every small turn, so no spiral, canting or other order lies lower."]}, "run_times": {"this_property": ["r²SCAN+U single point, 20 runs (spin-polarised): from 11 s (24 atoms, 36 k-points) to 52 s (48 atoms, 18 k-points) on 16 vCPUs (AMD EPYC), summing to 9.2 min.", "UppASD, classical Heisenberg Monte Carlo temperature scan with the model's ground state and spin waves (4 spins and 18 couplings per cell, supercells of some thousands of spins): 19 s on 16 vCPUs (Intel Xeon).", "Together these used 2.5 vCPU-hours."]}}